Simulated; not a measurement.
{"fragment": "CH3Cl", "formula": "CH3Cl", "face": "Ni(111)", "about": "Part of a network of reactions for the thermal atomic layer deposition of Ni on itself. The slab was cut from the crystal at rev-vdW-DF2's lattice (a = 3.497 Å), and is 6.1 Å thick, with its lowest 50% of atoms held. It's a magnet in rev-vdW-DF2, with up to 0.7 μB on an atom, and the learned potentials that proposed its structures take no spin. In rev-vdW-DF2's tests of this slab with Cl, CO and an adatom, a finer k-mesh than the energies' moved an energy of adsorption by up to 0.01 eV (0.8%), a wider cell (where the site was the same) by 0.007 eV (0.4%), and more held layers by 0.01 eV (0.6%), where the percentages are of those energies' mean size. r²SCAN+rVV10 makes the clean slab a stronger magnet than rev-vdW-DF2 does (0.81 μB an atom against 0.65), and can stand apart on it: counted from CH₄ and H₂, it puts a C atom 0.48 eV higher, against at most 0.13 on the pure metals without spin.", "method": "Plane-wave PAW DFT. rev-vdW-DF2 made the structures and vibrations, from starts that learned potentials proposed, and r²SCAN+rVV10, optB88-vdW and RPBE are single points on those structures. optB88-vdW is close kin to rev-vdW-DF2, so their agreement shows little, and RPBE has no dispersion, so it binds large fragments too weakly. A star marks what is adsorbed. Each fragment is alone in its cell on a clean face, where a film that grows is crowded and rough. Energies are electronic, with no zero-point energy unless they say so. The slab is Ni64, with its lowest 32 atoms held, in a cell of 0.85 nm² by 25 Å, with a dipole correction. Its k-mesh is 2×2 shifted for structures and 3×3 shifted for energies, which are extrapolated from a Gaussian smearing of 0.2 eV. Each energy had a search for lower electronic states. rev-vdW-DF2's also tested for a magnet, and the other methods have spin only where it found one. Free molecules and solids were relaxed in rev-vdW-DF2 too, in cells and meshes of their own, and each method has one cutoff for them and the slab. Atoms count as bonded within 1.22 times the sum of their covalent radii plus 0.1 Å, and hollows of different stacking aren't told apart. Wavenumbers are with the slab held still, so by the reduced mass the stretch of a bond to one of its atoms is too low, by up to about half where that atom is much the lighter.", "search": "The learned potential PET-MAD relaxed 40 starts, which were made by docking it at random sites. It then tried 16 changes to the lowest. Another learned potential relaxed 96 more starts. DFT relaxed 5 of the proposed structures.", "known_errors": ["Against 9 binding energies of H, O and small molecules on Ru, Rh and Ir, derived from measurements, the mean absolute error was 0.33 eV (29% of the mean size) in rev-vdW-DF2, 0.49 (43%) in r²SCAN+rVV10, 0.33 (29%) in optB88-vdW and 0.29 (25%) in RPBE. In rev-vdW-DF2, all of them were too strong. RPBE's error is mostly that of NH₃ and two alkanes, which it binds too weakly or not at all. In rev-vdW-DF2, 7 differences between them of over 0.2 eV (0.61 on average) were 25% off, and 100% had the right sign. So rev-vdW-DF2 missed our pass mark (0.2 eV and 25%, with differences under 50% off and 85% right in sign). Trends between faces are barely tested. No measured case had a halogen, a precursor or a large ligand, or was on Mo or a compound.", "A random 75 early fragments were searched again, about three times as hard and from another seed. In rev-vdW-DF2 that found a state over 0.1 eV lower (3% of a mean formation energy) in 6 of them, by at most 0.8 eV. The larger ones among them had had about 50 to 65 starts on PET-MAD, where later ones have 112."], "adsorption_energy_eV": {"reaction": "CH3Cl(g) → CH3Cl*", "rev-vdW-DF2": -0.48, "r²SCAN+rVV10": -0.59, "optB88-vdW": -0.53, "RPBE": 0.14, "range": "0.73 eV, 168% of their mean size (0.11 eV without RPBE)", "signs": "differ, but only by RPBE's"}, "formation_energy_eV": {"reaction": "CH4(g) + HCl(g) → CH3Cl* + H2(g)", "rev-vdW-DF2": 0.36, "r²SCAN+rVV10": 0.35, "optB88-vdW": 0.3, "RPBE": 1.08, "range": "0.78 eV, 149% of their mean size (0.06 eV without RPBE)", "signs": "agree"}, "desorption": {"about": "Whole, by detailed balance with an ideal gas, assuming that every collision sticks with no barrier, on 15 sites a nm². It may react sooner. The adsorbate's atoms vibrate harmonically on a rigid slab, with imaginary modes and those under 50 cm⁻¹ raised to that, which understates the entropy of what is loosely bound.", "°C": [200, 300, 400], "rev-vdW-DF2_zero_point_change_on_adsorbing_eV": 0.02, "free_energy_of_adsorption_at_10_Pa_eV": {"rev-vdW-DF2": [0.6, 0.81, 1.01], "r²SCAN+rVV10": [0.48, 0.69, 0.9], "optB88-vdW": [0.55, 0.76, 0.97]}, "log10_rate_constant_per_s": {"rev-vdW-DF2": [10.4, 11.1, 11.6], "r²SCAN+rVV10": [9.2, 10.1, 10.7], "optB88-vdW": [9.9, 10.7, 11.2], "range": [1.2, 1.0, 0.9]}, "unbound_at_this_structure_or_too_weakly_bound_for_a_rate_in": ["RPBE"]}, "in_rev-vdW-DF2": {"bonded": "Cl to 1 Ni", "bonds_to_the_slab_Å": {"Cl5–Ni(s)": [2.35]}, "own_bonds_Å": {"C1–H2": 1.09, "C1–H3": 1.09, "C1–H4": 1.09, "C1–Cl5": 1.82}, "bader_charge_e": 0.03, "bader_charges_e": {"C1": 0.1, "H2": 0.07, "H3": 0.06, "H4": 0.07, "Cl5": -0.25}, "work_function_eV": {"clean": 5.33, "with_it": 4.39}, "d_band_centre_of_the_bonded_atoms_when_clean_eV": -1.46, "moment_of_the_cell_μB": {"clean": 41.45, "with_it": 41.28}, "largest_move_of_a_slab_atom_Å": 0.12, "wavenumbers_cm-1": "38 46 61 118 120 153 631 980 982 1306 1405 1409 2965 3070 3083", "structure_Å": "C1 0.00 0.00 3.24; H2 -0.06 1.04 2.91; H3 -0.14 -0.10 4.32; H4 0.93 -0.47 2.90; Cl5 -1.38 -0.89 2.46; Ni(s) -1.22 -0.79 0.12"}, "run_times": ["a search for a fragment's poses with the learned potential PET-MAD (69 atoms): 210 s on 16 vCPUs (Intel Xeon).", "relaxations with a learned potential, and not DFT (69 atoms): 8 s on one shared H100.", "rev-vdW-DF2 relaxation of a slab, 6 runs (64 to 69 atoms): 78 to 1,030 s each on 16 vCPUs (AMD EPYC, Intel Xeon).", "rev-vdW-DF2 single point on a slab, with a search for lower electronic states, 3 runs (64 to 69 atoms): 123 to 237 s each on 16 vCPUs (AMD EPYC).", "r²SCAN+rVV10 single point on a slab, with a search for lower electronic states, 2 runs (64 to 69 atoms): 457 to 859 s each on 16 vCPUs (AMD EPYC).", "optB88-vdW single point on a slab, with a search for lower electronic states, 2 runs (64 to 69 atoms): 224 to 463 s each on 16 vCPUs (AMD EPYC, Intel Xeon).", "RPBE single point on a slab, with a search for lower electronic states, 2 runs (64 to 69 atoms): 148 to 187 s each on 16 vCPUs (AMD EPYC, Intel Xeon).", "rev-vdW-DF2 force constants of an adsorbate by finite differences in the DFT code (69 atoms): 819 s on 16 vCPUs (AMD EPYC)."]}